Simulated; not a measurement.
{"formula": "Ag2CuCl2F", "space_group": "Cmc2_1", "property": "band gap", "method": {"name": "HSE06, without phonons or spin–orbit coupling, but for the values that name the coupling", "program": "dft", "known_error": "In our tests on 80 compounds of Cu or Ag, HSE06 missed the measured gap by 0.35 eV on average, and was usually too narrow."}, "notes": ["Coordinates of k are in the reciprocal axes of the conventional cell.", "The remaining notes are on the crystal's structure and ground state.", "r²SCAN binds monovalent Cu in halides too weakly against divalent Cu and the metal, by 0.3 to 0.5 eV for each Cu atom in our tests against measurement. So it makes the real CuCl, CuBr and CuI unstable, and halides with less Cu too stable."], "caution": "The crystal's structure or ground state is in some doubt; see the notes after the results.", "values": {"band_gap_eV": 2.0, "gap_type": "direct", "valence_top_at": "Γ", "conduction_bottom_at": "Γ", "least_direct_gap_eV": 2.0, "band_gap_with_spin_orbit_eV": 1.99}, "structure": {"cell": {"a": 13, "b": 5.941, "c": 5.546}, "sites": [["Ag", "8b", 0.1101, 0.1153, 0], ["Cu", "4a", 0, 0.2953, 0.4223], ["Cl", "8b", 0.1701, 0.2881, 0.4103], ["F", "4a", 0, 0.363, 0.8064]], "relaxed_in": "r²SCAN+rVV10", "starting_structure": "a calculated one from the Alexandria database"}, "ground_state": {"method": "r²SCAN+rVV10", "program": "dft", "energy_above_hull_meV_per_atom": 97, "band_gap_eV": 1.07, "magnetic_order": "none"}, "notes_on_the_results": {"notes": ["The valence bands are as high at a point near k = (0.34, 0, 0), to within 0.01 eV.", "The gap with spin–orbit coupling is HSE06's, less the 0.01 eV that the coupling takes from the gap in r²SCAN on this structure.", "The remaining notes are on the crystal's structure and ground state.", "The crystal's strongest bonds, judged by their lengths, formed layers before its relaxation, and now form a three-dimensional network."]}, "run_times": {"this_property": ["HSE06 single point with band energies (12 atoms, 90 k-points, bands at 5 k-points): 24 s on 16 vCPUs (AMD EPYC).", "r²SCAN single point, 2 runs (12 atoms): 16 s (48 k-points) and 29 s (200 k-points) on 4 vCPUs (Intel Xeon).", "r²SCAN single point with band energies, 2 runs (12 atoms, 48 k-points): 14 s (bands at 12 k-points) and 31 s (bands at 58 k-points) on 4 vCPUs (Intel Xeon).", "r²SCAN+SOC single point with band energies (12 atoms, 48 k-points, with a search for the band edges over many further k-points): 50 s on 16 vCPUs (Intel Xeon).", "Together these used 26 vCPU-minutes.", "Of these, the runs added for a study of the band edges with spin–orbit coupling (methods run: r²SCAN, r²SCAN+SOC) used 19 vCPU-minutes.", "A calculation may also rest on runs that weren't added for it."]}}